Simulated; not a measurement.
{"formula": "KBaFeO3", "space_group": "Cmce", "property": "dielectric response", "method": {"name": "r²SCAN+U (U = 2.5 eV on Fe) finite displacements for the vibrations and the Born charges, by forces and Berry phases, and HSE06 perturbation theory for the electronic permittivity, at 0 K, in its magnetic order", "program": "dft", "known_error": "In our tests of this method on magnetic insulators in which HSE06 gave a value, most of them with a U, the electronic permittivity was typically 5% from the measured one (12 crystals, whose mean errors reached 10%), and the static one typically 7% (15, many measured at room temperature, whose mean errors reached 21%)."}, "notes": ["Perturbation theory here doesn't take r²SCAN with spin, so the electronic permittivity is HSE06's, on the same structure.", "The indices and the reflectance, at normal incidence, hold well below the gap and above the vibrations, and the polarisability is by Clausius and Mossotti's relation. A single permittivity is a mean over directions, and the single index and the reflectance follow from the mean electronic permittivity. The principal indices are listed lowest first, and the birefringence is their spread.", "Tensors have x along a and y in the plane of a and b, and a Born tensor is that of the atom at its site's listed position, with a row for each direction of the field. An element's sites are numbered in the structure's order.", "The listed frequencies are harmonic, at Γ and transverse, with each degenerate set given once. Stability away from Γ wasn't calculated.", "The remaining notes are on the crystal's structure and ground state.", "In our tests on oxides, the gap in r²SCAN with a U missed measured ones by 0.5 eV on average, and was about as often too wide as too narrow.", "r²SCAN+U can choose the wrong magnetic order, or give one to a crystal that really has none."], "values": {"static_permittivity": 14.5, "electronic_permittivity": 3.38, "ionic_permittivity": 11.1, "refractive_index": 1.84, "principal_refractive_indices": [1.82, 1.827, 1.865], "birefringence": 0.044, "reflectance_below_the_gap": 0.087, "electronic_polarisability_Å3_per_formula_unit": 11.3, "static_permittivity_tensor": [[21.8, 0, 0], [0, 10.4, 0], [0, 0, 11.3]], "electronic_permittivity_tensor": [[3.34, 0, 0], [0, 3.31, 0], [0, 0, 3.48]], "born_charges_e": [{"site": "K", "mean": 1.2, "tensor": [[1.17, 0, 0], [0, 1.27, 0.02], [0, -0.03, 1.15]]}, {"site": "Ba", "mean": 2.62, "tensor": [[2.36, 0, 0], [0, 2.7, -0.09], [0, -0.17, 2.8]]}, {"site": "Fe", "mean": 2.44, "tensor": [[2.39, 0, 0], [0, 2.29, -0.07], [0, -0.26, 2.65]]}, {"site": "O1", "mean": -2.03, "tensor": [[-2.73, 0, 0.9], [0, -1.13, 0], [0.64, 0, -2.23]]}, {"site": "O2", "mean": -2.11, "tensor": [[-1.28, 0, 0], [0, -3.11, 0.36], [0, 0.67, -1.93]]}, {"site": "O3", "mean": -2.13, "tensor": [[-1.92, 0, 0], [0, -2.01, 0.35], [0, 0.4, -2.45]]}], "infrared_active_frequencies_cm-1": [56, 76, 92, 95, 106, 111, 117, 135, 143, 151, 154, 181, 184, 193, 235, 253, 265, 289, 318, 343, 380, 576, 583, 586, 643, 662, 768], "permittivity_that_each_adds": [0.05, 4.1, 0.45, 0.26, 0.18, 1.23, 0.15, 0.0, 0.92, 0.65, 0.03, 0.62, 0.34, 0.02, 0.07, 0.57, 0.08, 0.51, 0.0, 0.0, 0.09, 0.15, 0.09, 0.33, 0.01, 0.18, 0.03], "other_optical_frequencies_cm-1": [35, 40, 41, 68, 82, 90, 96, 101, 109, 115, 116, 116, 117, 118, 124, 128, 133, 151, 156, 164, 172, 174, 185, 192, 196, 231, 254, 255, 257, 271, 285, 300, 353, 359, 360, 361, 572, 574, 628, 635, 662, 781], "highest_polar_longitudinal_frequency_cm-1": 783}, "structure": {"cell": {"a": 5.813, "b": 11.56, "c": 12.803}, "sites": [["K", "8f", 0, 0.0479, 0.1416], ["Ba", "8f", 0, 0.1434, 0.5808], ["Fe", "8f", 0, 0.2304, 0.3365], ["O", "8e", 0.25, 0.2685, 0.25], ["O", "8f", 0, 0.0753, 0.3764], ["O", "8f", 0, 0.1703, 0.9511]], "relaxed_in": "r²SCAN+U (U = 2.5 eV on Fe)", "starting_structure": "a measured one from the Crystallography Open Database"}, "ground_state": {"method": "r²SCAN+U", "program": "dft", "energy_above_hull_meV_per_atom": 0, "magnetic_order": "antiferromagnetic"}, "notes_on_the_results": {"notes": ["Of the 11.1 that the ions add to the mean permittivity, 4.10 comes from the vibration at 76 cm⁻¹ (kinetic energy 59% O and 30% Ba), 1.23 from that at 111 cm⁻¹ (79% K and 11% O) and 0.92 from that at 143 cm⁻¹ (42% Ba, 27% Fe and 24% O). The polar vibrations' mean frequency, weighted by what each adds and taken over inverse squares, is 103 cm⁻¹.", "The lowest optical vibration's kinetic energy is 59% Ba, 24% O and 12% K, and the highest one's 93% O.", "The structure's symmetry forbids piezoelectricity.", "For comparison, the crystal was relaxed again and calculated wholly in PBEsol, with a U of 3.5 eV on Fe. Its volume there is 2.3% smaller. Its gap on the k-mesh is then 2.68 eV. That gives a mean electronic permittivity of 4.02 and a static one of 18.0, with the lowest vibration at 30 cm⁻¹. That relaxation, and any run in PBEsol with phonons or Berry phases, count in this record's times, but not in its values."]}, "run_times": {"this_property": ["r²SCAN+U finite-difference Γ-point phonons with their ground state (48 atoms, 12 k-points, spin-polarised): 7.4 min on 16 vCPUs (AMD EPYC).", "r²SCAN+U single point with Berry-phase polarisation, 24 runs (48 atoms, 16 k-points, spin-polarised): 24 to 52 s each on 16 vCPUs (AMD EPYC), summing to 17 min.", "HSE06 single point (48 atoms, 4 k-points, spin-polarised): 48 s on 16 vCPUs (AMD EPYC).", "HSE06 DFPT permittivity and Born charges with their ground state (48 atoms, 4 k-points, further k-points of its own for the field's response, spin-polarised): 7.7 min on 32 vCPUs (AMD EPYC).", "PBEsol+U single point (48 atoms, 12 k-points, spin-polarised): 39 s on 4 vCPUs (AMD EPYC).", "PBEsol+U single point (48 atoms, 60 k-points, spin-polarised): 26 s on 16 vCPUs (AMD EPYC).", "PBEsol+U relaxation (48 atoms, 12 k-points, spin-polarised, 5 steps): 27 s on 16 vCPUs (AMD EPYC).", "PBEsol+U single point with band energies, 3 runs (48 atoms, 60 k-points, spin-polarised): from 38 s (bands at 12 k-points) to 75 s (bands at 52 k-points) on 16 vCPUs (AMD EPYC), summing to 2.6 min.", "PBEsol+U DFPT Γ-point phonons, permittivity and Born charges with their ground state (48 atoms, 24 k-points, further k-points of its own for the field's response, spin-polarised): 12 min on 16 vCPUs (AMD EPYC).", "Together these used 15 vCPU-hours."]}}